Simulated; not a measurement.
{"series": "H₂ splitting across P=O in amorphous films", "what_changes": "the film", "about": "These values are gathered from the members' own records, and the series may have further members that aren't given here. A pair of members is compared in the methods that have both. The methods disagree on it if two put it in opposite orders, each by more than any stated margin, and it's otherwise too close to tell if one is within that margin. Signs are counted likewise. A percentage is null where the mean size is within the margin. Agreement between methods doesn't show that they're right.", "quantities": [{"quantity": "the lowest top over the free gas, in eV", "methods_and_checks": ["Plane-wave PAW DFT in VASP 6.6.1, at Γ, in periodic amorphous cells with no surface, which a learned potential quenched or annealed and DFT relaxed. The learned potential PET-MAD searched the bonds, and r²SCAN+rVV10 repeated a few. The other methods are single points at its structures. A molecule H–Y splits across a bond M–X, to give M–Y and X–H. It reacts, with no second one to help it, and energies have no zero-point term. A top is a path's highest saddle, and its barrier counts from the lowest minimum found before it, inside the film. A lowest value is among the few bonds that DFT repeated, and a typical one is a mean over about three near the potential's median. Energies over the free gas include the strain of making room in a cell of fixed volume, which a surface would spare, and which can outweigh the bonds' own energies in a dense film or for a large molecule. At a metal, Y usually ends among several cations, of which M is only one and needn't be the nearest, so a film's different bonds can give much the same products. In a silicate X may have no second Si, so that the reaction there cuts no bridge between two Si. These reactions missed our thin check against measurements: the lowest energies of reaction were about 1.1 eV (530%) too low, the measured ones lay between our lowest and typical ones, and one of three orders was wrong. In small molecules all four functionals put such tops about 0.2 eV (15%) under CCSD(T)'s, so their agreement doesn't bound the error. A typical value is also unsure by about 0.2 eV (11 to 27%), from the choice of bonds. In films with a metal, a harder search moved values by up to 0.4 eV (about half their size), and a large molecule's typical ones by far more."], "members": [{"member": "borophosphosilicate glass with three B and two P to 14 Si", "note": "M and X stay bonded.", "r²SCAN+rVV10": 0.98, "r²SCAN": 1.07, "rev-vdW-DF2": 1.0, "PBE0-D3(BJ)": 0.91}, {"member": "phosphosilicate glass with one P to eight Si", "note": "M and X stay bonded. The path's stretches weren't all joined by saddles' own descents, so it may have a further hump.", "r²SCAN+rVV10": 1.53, "r²SCAN": 1.62, "rev-vdW-DF2": 1.54, "PBE0-D3(BJ)": 1.49}], "agreement": {"margin": 0.1, "all methods": {"on_each_member's_sign": {"agree": 2, "disagree": 0}, "on_each_pair's_order": {"agree": 1, "disagree": 0}}, "r²SCAN against r²SCAN+rVV10": {"on_each_member's_sign": {"agree": 2, "disagree": 0}, "on_each_pair's_order": {"agree": 1, "disagree": 0}, "mean_difference": 0.09, "mean_absolute_difference_as_percent_of_the_mean_size": 7.2, "mean_absolute_difference_in_changes_between_members_as_percent_of_their_mean_size": 0.0}, "rev-vdW-DF2 against r²SCAN+rVV10": {"on_each_member's_sign": {"agree": 2, "disagree": 0}, "on_each_pair's_order": {"agree": 1, "disagree": 0}, "mean_difference": 0.015, "mean_absolute_difference_as_percent_of_the_mean_size": 1.2, "mean_absolute_difference_in_changes_between_members_as_percent_of_their_mean_size": 1.8}, "PBE0-D3(BJ) against r²SCAN+rVV10": {"on_each_member's_sign": {"agree": 2, "disagree": 0}, "on_each_pair's_order": {"agree": 1, "disagree": 0}, "mean_difference": -0.055, "mean_absolute_difference_as_percent_of_the_mean_size": 4.4, "mean_absolute_difference_in_changes_between_members_as_percent_of_their_mean_size": 5.5}}}, {"quantity": "the barrier at the bond with the lowest top, in eV", "methods_and_checks": ["Plane-wave PAW DFT in VASP 6.6.1, at Γ, in periodic amorphous cells with no surface, which a learned potential quenched or annealed and DFT relaxed. The learned potential PET-MAD searched the bonds, and r²SCAN+rVV10 repeated a few. The other methods are single points at its structures. A molecule H–Y splits across a bond M–X, to give M–Y and X–H. It reacts, with no second one to help it, and energies have no zero-point term. A top is a path's highest saddle, and its barrier counts from the lowest minimum found before it, inside the film. A lowest value is among the few bonds that DFT repeated, and a typical one is a mean over about three near the potential's median. Energies over the free gas include the strain of making room in a cell of fixed volume, which a surface would spare, and which can outweigh the bonds' own energies in a dense film or for a large molecule. At a metal, Y usually ends among several cations, of which M is only one and needn't be the nearest, so a film's different bonds can give much the same products. In a silicate X may have no second Si, so that the reaction there cuts no bridge between two Si. These reactions missed our thin check against measurements: the lowest energies of reaction were about 1.1 eV (530%) too low, the measured ones lay between our lowest and typical ones, and one of three orders was wrong. In small molecules all four functionals put such tops about 0.2 eV (15%) under CCSD(T)'s, so their agreement doesn't bound the error. A typical value is also unsure by about 0.2 eV (11 to 27%), from the choice of bonds. In films with a metal, a harder search moved values by up to 0.4 eV (about half their size), and a large molecule's typical ones by far more."], "members": [{"member": "borophosphosilicate glass with three B and two P to 14 Si", "note": "M and X stay bonded.", "r²SCAN+rVV10": 1.05, "r²SCAN": 1.04, "rev-vdW-DF2": 1.05, "PBE0-D3(BJ)": 0.98}, {"member": "phosphosilicate glass with one P to eight Si", "note": "M and X stay bonded. The path's stretches weren't all joined by saddles' own descents, so it may have a further hump.", "r²SCAN+rVV10": 1.37, "r²SCAN": 1.37, "rev-vdW-DF2": 1.32, "PBE0-D3(BJ)": 1.35}], "agreement": {"margin": 0.1, "all methods": {"on_each_member's_sign": {"agree": 2, "disagree": 0}, "on_each_pair's_order": {"agree": 1, "disagree": 0}}, "r²SCAN against r²SCAN+rVV10": {"on_each_member's_sign": {"agree": 2, "disagree": 0}, "on_each_pair's_order": {"agree": 1, "disagree": 0}, "mean_difference": -0.005, "mean_absolute_difference_as_percent_of_the_mean_size": 0.4, "mean_absolute_difference_in_changes_between_members_as_percent_of_their_mean_size": 3.1}, "rev-vdW-DF2 against r²SCAN+rVV10": {"on_each_member's_sign": {"agree": 2, "disagree": 0}, "on_each_pair's_order": {"agree": 1, "disagree": 0}, "mean_difference": -0.025, "mean_absolute_difference_as_percent_of_the_mean_size": 2.1, "mean_absolute_difference_in_changes_between_members_as_percent_of_their_mean_size": 15.6}, "PBE0-D3(BJ) against r²SCAN+rVV10": {"on_each_member's_sign": {"agree": 2, "disagree": 0}, "on_each_pair's_order": {"agree": 1, "disagree": 0}, "mean_difference": -0.045, "mean_absolute_difference_as_percent_of_the_mean_size": 3.7, "mean_absolute_difference_in_changes_between_members_as_percent_of_their_mean_size": 15.6}}}, {"quantity": "the lowest energy of reaction, in eV", "methods_and_checks": ["Plane-wave PAW DFT in VASP 6.6.1, at Γ, in periodic amorphous cells with no surface, which a learned potential quenched or annealed and DFT relaxed. The learned potential PET-MAD searched the bonds, and r²SCAN+rVV10 repeated a few. The other methods are single points at its structures. A molecule H–Y splits across a bond M–X, to give M–Y and X–H. It reacts, with no second one to help it, and energies have no zero-point term. A top is a path's highest saddle, and its barrier counts from the lowest minimum found before it, inside the film. A lowest value is among the few bonds that DFT repeated, and a typical one is a mean over about three near the potential's median. Energies over the free gas include the strain of making room in a cell of fixed volume, which a surface would spare, and which can outweigh the bonds' own energies in a dense film or for a large molecule. At a metal, Y usually ends among several cations, of which M is only one and needn't be the nearest, so a film's different bonds can give much the same products. In a silicate X may have no second Si, so that the reaction there cuts no bridge between two Si. These reactions missed our thin check against measurements: the lowest energies of reaction were about 1.1 eV (530%) too low, the measured ones lay between our lowest and typical ones, and one of three orders was wrong. In small molecules all four functionals put such tops about 0.2 eV (15%) under CCSD(T)'s, so their agreement doesn't bound the error. A typical value is also unsure by about 0.2 eV (11 to 27%), from the choice of bonds. In films with a metal, a harder search moved values by up to 0.4 eV (about half their size), and a large molecule's typical ones by far more."], "members": [{"member": "borophosphosilicate glass with three B and two P to 14 Si", "note": "M and X stay bonded.", "r²SCAN+rVV10": 0.29, "r²SCAN": 0.4, "rev-vdW-DF2": 0.32, "PBE0-D3(BJ)": 0.23}, {"member": "phosphosilicate glass with one P to eight Si", "note": "M and X stay bonded.", "r²SCAN+rVV10": 0.43, "r²SCAN": 0.53, "rev-vdW-DF2": 0.39, "PBE0-D3(BJ)": 0.35}], "agreement": {"margin": 0.1, "all methods": {"on_each_member's_sign": {"agree": 2, "disagree": 0}, "on_each_pair's_order": {"agree": 0, "disagree": 0, "too_close_to_tell": 1}}, "r²SCAN against r²SCAN+rVV10": {"on_each_member's_sign": {"agree": 2, "disagree": 0}, "on_each_pair's_order": {"agree": 1, "disagree": 0}, "mean_difference": 0.105, "mean_absolute_difference_as_percent_of_the_mean_size": 29.2, "mean_absolute_difference_in_changes_between_members_as_percent_of_their_mean_size": 7.1}, "rev-vdW-DF2 against r²SCAN+rVV10": {"on_each_member's_sign": {"agree": 2, "disagree": 0}, "on_each_pair's_order": {"agree": 0, "disagree": 0, "too_close_to_tell": 1}, "mean_difference": -0.005, "mean_absolute_difference_as_percent_of_the_mean_size": 9.7, "mean_absolute_difference_in_changes_between_members_as_percent_of_their_mean_size": 50.0}, "PBE0-D3(BJ) against r²SCAN+rVV10": {"on_each_member's_sign": {"agree": 2, "disagree": 0}, "on_each_pair's_order": {"agree": 1, "disagree": 0}, "mean_difference": -0.07, "mean_absolute_difference_as_percent_of_the_mean_size": 19.4, "mean_absolute_difference_in_changes_between_members_as_percent_of_their_mean_size": 14.3}}}, {"quantity": "a typical top over the free gas, in eV", "methods_and_checks": ["Plane-wave PAW DFT in VASP 6.6.1, at Γ, in periodic amorphous cells with no surface, which a learned potential quenched or annealed and DFT relaxed. The learned potential PET-MAD searched the bonds, and r²SCAN+rVV10 repeated a few. The other methods are single points at its structures. A molecule H–Y splits across a bond M–X, to give M–Y and X–H. It reacts, with no second one to help it, and energies have no zero-point term. A top is a path's highest saddle, and its barrier counts from the lowest minimum found before it, inside the film. A lowest value is among the few bonds that DFT repeated, and a typical one is a mean over about three near the potential's median. Energies over the free gas include the strain of making room in a cell of fixed volume, which a surface would spare, and which can outweigh the bonds' own energies in a dense film or for a large molecule. At a metal, Y usually ends among several cations, of which M is only one and needn't be the nearest, so a film's different bonds can give much the same products. In a silicate X may have no second Si, so that the reaction there cuts no bridge between two Si. These reactions missed our thin check against measurements: the lowest energies of reaction were about 1.1 eV (530%) too low, the measured ones lay between our lowest and typical ones, and one of three orders was wrong. In small molecules all four functionals put such tops about 0.2 eV (15%) under CCSD(T)'s, so their agreement doesn't bound the error. A typical value is also unsure by about 0.2 eV (11 to 27%), from the choice of bonds. In films with a metal, a harder search moved values by up to 0.4 eV (about half their size), and a large molecule's typical ones by far more."], "members": [{"member": "borophosphosilicate glass with three B and two P to 14 Si", "note": "It's over 3 bonds. M and X stay bonded at 3 of them.", "r²SCAN+rVV10": 2.14, "r²SCAN": 2.25, "rev-vdW-DF2": 2.11, "PBE0-D3(BJ)": 2.12}, {"member": "phosphosilicate glass with one P to eight Si", "note": "It's over 3 bonds. M and X stay bonded at 3 of them.", "r²SCAN+rVV10": 2.11, "r²SCAN": 2.21, "rev-vdW-DF2": 2.06, "PBE0-D3(BJ)": 2.08}], "agreement": {"margin": 0.1, "all methods": {"on_each_member's_sign": {"agree": 2, "disagree": 0}, "on_each_pair's_order": {"agree": 0, "disagree": 0, "too_close_to_tell": 1}}, "r²SCAN against r²SCAN+rVV10": {"on_each_member's_sign": {"agree": 2, "disagree": 0}, "on_each_pair's_order": {"agree": 0, "disagree": 0, "too_close_to_tell": 1}, "mean_difference": 0.105, "mean_absolute_difference_as_percent_of_the_mean_size": 4.9, "mean_absolute_difference_in_changes_between_members_as_percent_of_their_mean_size": null}, "rev-vdW-DF2 against r²SCAN+rVV10": {"on_each_member's_sign": {"agree": 2, "disagree": 0}, "on_each_pair's_order": {"agree": 0, "disagree": 0, "too_close_to_tell": 1}, "mean_difference": -0.04, "mean_absolute_difference_as_percent_of_the_mean_size": 1.9, "mean_absolute_difference_in_changes_between_members_as_percent_of_their_mean_size": null}, "PBE0-D3(BJ) against r²SCAN+rVV10": {"on_each_member's_sign": {"agree": 2, "disagree": 0}, "on_each_pair's_order": {"agree": 0, "disagree": 0, "too_close_to_tell": 1}, "mean_difference": -0.025, "mean_absolute_difference_as_percent_of_the_mean_size": 1.2, "mean_absolute_difference_in_changes_between_members_as_percent_of_their_mean_size": null}}}, {"quantity": "a typical barrier, in eV", "methods_and_checks": ["Plane-wave PAW DFT in VASP 6.6.1, at Γ, in periodic amorphous cells with no surface, which a learned potential quenched or annealed and DFT relaxed. The learned potential PET-MAD searched the bonds, and r²SCAN+rVV10 repeated a few. The other methods are single points at its structures. A molecule H–Y splits across a bond M–X, to give M–Y and X–H. It reacts, with no second one to help it, and energies have no zero-point term. A top is a path's highest saddle, and its barrier counts from the lowest minimum found before it, inside the film. A lowest value is among the few bonds that DFT repeated, and a typical one is a mean over about three near the potential's median. Energies over the free gas include the strain of making room in a cell of fixed volume, which a surface would spare, and which can outweigh the bonds' own energies in a dense film or for a large molecule. At a metal, Y usually ends among several cations, of which M is only one and needn't be the nearest, so a film's different bonds can give much the same products. In a silicate X may have no second Si, so that the reaction there cuts no bridge between two Si. These reactions missed our thin check against measurements: the lowest energies of reaction were about 1.1 eV (530%) too low, the measured ones lay between our lowest and typical ones, and one of three orders was wrong. In small molecules all four functionals put such tops about 0.2 eV (15%) under CCSD(T)'s, so their agreement doesn't bound the error. A typical value is also unsure by about 0.2 eV (11 to 27%), from the choice of bonds. In films with a metal, a harder search moved values by up to 0.4 eV (about half their size), and a large molecule's typical ones by far more."], "members": [{"member": "borophosphosilicate glass with three B and two P to 14 Si", "note": "It's over 3 bonds. M and X stay bonded at 3 of them.", "r²SCAN+rVV10": 2.27, "r²SCAN": 2.29, "rev-vdW-DF2": 2.23, "PBE0-D3(BJ)": 2.27}, {"member": "phosphosilicate glass with one P to eight Si", "note": "It's over 3 bonds. M and X stay bonded at 3 of them.", "r²SCAN+rVV10": 2.2, "r²SCAN": 2.21, "rev-vdW-DF2": 2.13, "PBE0-D3(BJ)": 2.2}], "agreement": {"margin": 0.1, "all methods": {"on_each_member's_sign": {"agree": 2, "disagree": 0}, "on_each_pair's_order": {"agree": 0, "disagree": 0, "too_close_to_tell": 1}}, "r²SCAN against r²SCAN+rVV10": {"on_each_member's_sign": {"agree": 2, "disagree": 0}, "on_each_pair's_order": {"agree": 0, "disagree": 0, "too_close_to_tell": 1}, "mean_difference": 0.015, "mean_absolute_difference_as_percent_of_the_mean_size": 0.7, "mean_absolute_difference_in_changes_between_members_as_percent_of_their_mean_size": null}, "rev-vdW-DF2 against r²SCAN+rVV10": {"on_each_member's_sign": {"agree": 2, "disagree": 0}, "on_each_pair's_order": {"agree": 0, "disagree": 0, "too_close_to_tell": 1}, "mean_difference": -0.055, "mean_absolute_difference_as_percent_of_the_mean_size": 2.5, "mean_absolute_difference_in_changes_between_members_as_percent_of_their_mean_size": null}, "PBE0-D3(BJ) against r²SCAN+rVV10": {"on_each_member's_sign": {"agree": 2, "disagree": 0}, "on_each_pair's_order": {"agree": 0, "disagree": 0, "too_close_to_tell": 1}, "mean_difference": 0.0, "mean_absolute_difference_as_percent_of_the_mean_size": 0.0, "mean_absolute_difference_in_changes_between_members_as_percent_of_their_mean_size": null}}}, {"quantity": "a typical energy of reaction, in eV", "methods_and_checks": ["Plane-wave PAW DFT in VASP 6.6.1, at Γ, in periodic amorphous cells with no surface, which a learned potential quenched or annealed and DFT relaxed. The learned potential PET-MAD searched the bonds, and r²SCAN+rVV10 repeated a few. The other methods are single points at its structures. A molecule H–Y splits across a bond M–X, to give M–Y and X–H. It reacts, with no second one to help it, and energies have no zero-point term. A top is a path's highest saddle, and its barrier counts from the lowest minimum found before it, inside the film. A lowest value is among the few bonds that DFT repeated, and a typical one is a mean over about three near the potential's median. Energies over the free gas include the strain of making room in a cell of fixed volume, which a surface would spare, and which can outweigh the bonds' own energies in a dense film or for a large molecule. At a metal, Y usually ends among several cations, of which M is only one and needn't be the nearest, so a film's different bonds can give much the same products. In a silicate X may have no second Si, so that the reaction there cuts no bridge between two Si. These reactions missed our thin check against measurements: the lowest energies of reaction were about 1.1 eV (530%) too low, the measured ones lay between our lowest and typical ones, and one of three orders was wrong. In small molecules all four functionals put such tops about 0.2 eV (15%) under CCSD(T)'s, so their agreement doesn't bound the error. A typical value is also unsure by about 0.2 eV (11 to 27%), from the choice of bonds. In films with a metal, a harder search moved values by up to 0.4 eV (about half their size), and a large molecule's typical ones by far more."], "members": [{"member": "borophosphosilicate glass with three B and two P to 14 Si", "note": "It's over 3 bonds. M and X stay bonded at 3 of them.", "r²SCAN+rVV10": 0.71, "r²SCAN": 0.8, "rev-vdW-DF2": 0.71, "PBE0-D3(BJ)": 0.61}, {"member": "phosphosilicate glass with one P to eight Si", "note": "It's over 3 bonds. M and X stay bonded at 3 of them.", "r²SCAN+rVV10": 0.55, "r²SCAN": 0.65, "rev-vdW-DF2": 0.53, "PBE0-D3(BJ)": 0.46}], "agreement": {"margin": 0.1, "all methods": {"on_each_member's_sign": {"agree": 2, "disagree": 0}, "on_each_pair's_order": {"agree": 1, "disagree": 0}}, "r²SCAN against r²SCAN+rVV10": {"on_each_member's_sign": {"agree": 2, "disagree": 0}, "on_each_pair's_order": {"agree": 1, "disagree": 0}, "mean_difference": 0.095, "mean_absolute_difference_as_percent_of_the_mean_size": 15.1, "mean_absolute_difference_in_changes_between_members_as_percent_of_their_mean_size": 6.2}, "rev-vdW-DF2 against r²SCAN+rVV10": {"on_each_member's_sign": {"agree": 2, "disagree": 0}, "on_each_pair's_order": {"agree": 1, "disagree": 0}, "mean_difference": -0.01, "mean_absolute_difference_as_percent_of_the_mean_size": 1.6, "mean_absolute_difference_in_changes_between_members_as_percent_of_their_mean_size": 12.5}, "PBE0-D3(BJ) against r²SCAN+rVV10": {"on_each_member's_sign": {"agree": 2, "disagree": 0}, "on_each_pair's_order": {"agree": 1, "disagree": 0}, "mean_difference": -0.095, "mean_absolute_difference_as_percent_of_the_mean_size": 15.1, "mean_absolute_difference_in_changes_between_members_as_percent_of_their_mean_size": 6.2}}}]}